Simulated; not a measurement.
{"subject": "Diffusion of one Pd adatom on Ru(0001), with a full layer of H in fcc hollows", "series": ["Adatoms on Ru(0001), with a full layer of H in fcc hollows, in which the adatom changes"], "substrate": "The cell has Ru₆₄H₁₆ and one adatom, in 10.79 × 10.79 Å at 120°, and is 22.9 Å high. The slab was cut from the bulk crystal, with 4 atomic layers. The lowest 2 are held at the bulk's places. Its lattice constants are r²SCAN+rVV10's. The clean slab was relaxed in each semilocal method, also from one random shake, which found nothing lower by over 0.02 eV.", "method": {"r²SCAN+rVV10": "Plane-wave PAW in the DFT code, with a cutoff of 510 eV (the middle of a smooth one), 3 × 3 k-points centred on Γ, Gaussian smearing of 0.15 eV extrapolated to zero, and a dipole correction. Sites and saddles were run without spin, unless a test of each found a lower magnetic state. Each site and saddle is converged to 0.03 eV/Å on DFT's own forces, and each saddle's DFT curvature along its path is negative or nearly zero, unless a doubt says otherwise. Forces had an SCF tolerance of 1e-6 eV an atom, which is looser than the default. Each energy had the default, and the program's search for lower electronic states.", "rev-vdW-DF2": "Converged in the same way in the same cell, with a cutoff of 510 eV. Its points began at r²SCAN+rVV10's, and it had no search of its own for other sites or paths.", "RPBE": "Converged in the same way in the same cell, with a cutoff of 510 eV. Its points began at r²SCAN+rVV10's, and it had no search of its own for other sites or paths.", "search": "The learned potential PET-MAD-S v1.6.0, corrected to this case's 14 r²SCAN+rVV10 points, proposed the structures. From 6 unlike places it found 2 sites and traced 3 paths between sites. Exchange with the surface's atoms isn't covered. Every energy here is DFT's, but which sites a saddle joins, and the stability of each point in other directions, rest on that corrected potential. Two uncorrected potentials also relaxed starts on and between the surface's caps, and gave no new low site.", "left_out": "The energies have no zero-point or thermal part, and no spin–orbit coupling. The cell is neutral, and the surface has no defects but those named."}, "known_errors": ["Against 87 measured barriers on flat faces, mostly of metals, r²SCAN+rVV10's median error is 26% (0.08 eV), more often too high than too low, which misses our mark of 20%. Between cases that share an adatom or a substrate and differ by over 0.1 eV, it has the right order in 169 of 186 pairs, with a mean error of 47% of the mean difference. The measurements have errors too, and those of different laboratories sometimes differ severalfold. Only 9 of them aren't on metals (Ge(001), Si(001), TiO2(110), graphene), and there the median error is 31% (0.09 eV), or 26% in PBEsol.", "Against 26 measured adsorption energies of metal atoms, nearly all on metals, r²SCAN+rVV10's median error is 26% (0.53 eV; always guessing the measured median gives 15%), and it binds too strongly in 21. That misses our mark of 10%.", "A harder search from other starts, begun on another potential, was made for 19 random cases of this sort (4 slower ones, on the less symmetric faces above all, had not ended, and may do worse). It changed 1 of 18 barriers by over 0.03 eV (+0.12 eV), and 3 more had a value in only one of the searches. Rearranged structures are only met by chance, and it met one over 0.1 eV below the usual search's lowest in 4 of those cases. In one its lowest site was 0.1 eV (3%) lower.", "Thicker or wider slabs of this sort weren't tried with an adatom."], "meanings": "An adsorption energy is from the clean slab and the free atom, and is negative where the atom binds. A barrier for hopping is the highest saddle on the lowest route that was found from the adatom's lowest site to a copy of it, less that site's energy. A structure counts as rearranged, and not as a site, if an atom of the slab has left its place, or if the adatom lies over 2 Å below where it would touch the slab from above (by covalent radii). Hydrogen isn't counted in that height, and at a site the hydrogens may have turned, and one may have left its atom, by up to 4.2 Å.", "energies_eV": {"barrier for hopping, in the easiest direction": {"r²SCAN+rVV10": 0.34, "rev-vdW-DF2": 0.319, "RPBE": 0.306}, "adsorption energy": {"r²SCAN+rVV10": -3.396, "rev-vdW-DF2": -3.09, "RPBE": -2.359}}, "agreement_between_methods": ["The barrier for hopping spans 0.034 eV among these 3 methods, or 11% of their mean size.", "The adsorption energy spans 1.037 eV among these 3 methods, or 35% of their mean size.", "They agree on the sign of each energy that more than one of them gives."], "rates_per_second": {"about": "At 25, 100, 250 and 400 °C, for crossing one copy of that saddle from the site that its barrier counts from, by transition-state theory with no tunnelling or recrossing. Every method takes r²SCAN+rVV10's prefactors, which treat the adatom alone, on a held slab, as a quantum harmonic oscillator. The prefactors haven't been checked against measurements, and an error of 0.1 eV in a barrier changes a rate 49-fold at 25 °C and 5.6-fold at 400 °C.", "hopping, in the easiest direction": {"prefactor": "1.6e12, 1.6e12, 1.6e12, 1.6e12 (from vibrations of 2.4, 2.4 and 5.0 THz at the site, and 3.6 and 5.2 THz across the saddle)", "r²SCAN+rVV10": "2.8e6, 4.0e7, 8.3e8, 4.4e9", "rev-vdW-DF2": "6.3e6, 7.6e7, 1.3e9, 6.4e9", "RPBE": "1.0e7, 1.1e8, 1.8e9, 8.0e9", "fastest_over_slowest": "3.8, 2.9, 2.1, 1.8"}}, "routes_in_r²SCAN+rVV10": {"barrier for hopping, in the easiest direction": "Routes of this height span the whole plane. On the corrected potential one of them has 3 moves, of 0.8, 1.3 and 0.8 Å, and advances by (2.7, 0.0) Å."}, "sites_and_saddles_in_r²SCAN+rVV10": {"lowest site": {"nearest_neighbours_A": "3 H at 1.92, 2 Ru at 2.70, 1 Ru at 2.71", "height_over_the_clean_slab's_outermost_atom_A": 1.17, "most_displaced_atom_of_the_slab": "H, by 0.12 Å", "adatom's_Bader_charge_e": 0.07, "adatom's_Hirshfeld_moment_muB": 0.0, "change_in_the_work_function_eV": -0.52, "atoms_around_the_adatom_A": "Pd 0.00 0.00 0.00; H 1.39 0.80 -1.05; H 0.00 -1.60 -1.05; H -1.39 0.80 -1.05; Ru 0.00 1.55 -2.22; Ru 1.34 -0.78 -2.22; Ru -1.34 -0.78 -2.22; H 2.69 -1.55 -1.19; H 0.00 3.11 -1.19; H -2.69 -1.56 -1.19; Ru 2.70 1.56 -2.19; Ru -2.70 1.56 -2.19; Ru 0.00 -3.12 -2.19"}, "saddle of the hop": {"energy_over_the_lowest_site_eV": 0.34, "nearest_neighbours_A": "1 H at 1.65, 1 Ru at 2.53, 2 H at 2.59, 2 Ru at 2.84", "height_over_the_clean_slab's_outermost_atom_A": 1.18, "most_displaced_atom_of_the_slab": "H, by 1.03 Å, with its neighbours 1 Pd at 1.65, 1 Ru at 1.93, 1 Ru at 1.94 Å", "adatom's_Bader_charge_e": 0.05, "adatom's_Hirshfeld_moment_muB": 0.0, "change_in_the_work_function_eV": -0.51, "adatom's_rough_share_of_the_motion_along_the_path": 0.9, "atoms_around_the_adatom_A": "Pd 0.00 0.00 0.00; H -1.25 -0.72 -0.79; Ru 0.93 0.54 -2.29; H 0.94 2.10 -1.19; H 2.29 -0.24 -1.19; Ru -1.75 0.53 -2.18; Ru -0.42 -1.78 -2.18; H -1.79 2.09 -1.17; H 0.92 -2.59 -1.17; H -3.17 -0.20 -1.21; H -1.76 -2.65 -1.21; Ru -0.42 2.86 -2.20; Ru 2.27 -1.80 -2.20"}, "other site 1": {"energy_over_the_lowest_site_eV": 0.122, "nearest_neighbours_A": "1 H at 1.70, 2 H at 2.35, 2 Ru at 2.57, 1 Ru at 3.00", "height_over_the_clean_slab's_outermost_atom_A": 1.08, "most_displaced_atom_of_the_slab": "H, by 1.23 Å, with its neighbours 1 Pd at 1.70, 1 Ru at 1.79 Å", "adatom's_Bader_charge_e": 0.07, "adatom's_Hirshfeld_moment_muB": 0.0, "change_in_the_work_function_eV": -0.39, "atoms_around_the_adatom_A": "Pd 0.00 0.00 0.00; H 0.00 -1.68 -0.30; H 1.35 1.62 -1.03; H -1.35 1.62 -1.03; Ru -1.36 0.05 -2.18; Ru 1.36 0.05 -2.18; Ru 0.00 -2.23 -2.01; H -2.70 -0.73 -1.11; H 2.70 -0.73 -1.11; Ru 0.00 2.34 -2.07; H 1.33 -3.08 -1.09; H -1.33 -3.08 -1.09; H 0.00 3.92 -1.09; Ru 2.71 -2.30 -2.11; Ru -2.71 -2.30 -2.11; Ru 2.71 2.40 -2.11; Ru -2.71 2.40 -2.11"}}, "clean_surface": {"work_function_eV": {"r²SCAN+rVV10": 5.06, "rev-vdW-DF2": 5.17, "RPBE": 4.83}, "top_layer's_d_band_centre_from_the_Fermi_level_eV": {"r²SCAN+rVV10": {"Ru": -1.83}}}, "free_atom": {"moment_muB": {"r²SCAN+rVV10": 0.0, "rev-vdW-DF2": 0.0, "RPBE": 0.0}}, "run_times": ["r²SCAN+rVV10 relaxation of a clean slab (80 atoms): 441 s on 16 vCPUs (AMD EPYC).", "search for sites and paths on the learned potential PET-MAD-S v1.6.0 (81 atoms): 170 s on 8 vCPUs (Intel Xeon).", "r²SCAN+rVV10 single points that steer the search in the DFT code, 4 runs (81 atoms): 84 to 385 s each on 16 vCPUs (AMD EPYC, AMD EPYC 9755).", "search for sites and paths on the learned potential PET-MAD-S v1.6.0, corrected to the DFT points so far, 2 runs (81 atoms): 214 to 219 s each on 8 vCPUs (AMD EPYC).", "r²SCAN+rVV10 points that settle a minimum, and its search for lower states, in the DFT code, 2 runs (81 atoms): 1,328 to 1,492 s each on 16 vCPUs (Intel Xeon).", "r²SCAN+rVV10 points that settle a saddle, and its search for lower states, in the DFT code (81 atoms): 734 s on 16 vCPUs (AMD EPYC).", "search for sites between the caps, on the learned potential PET-MAD-S v1.6.0 (81 atoms): 39 s on 16 vCPUs (Intel Xeon).", "search for sites between the caps, on the learned potential PET-OMat-S v1.0.0 (81 atoms): 35 s on 16 vCPUs (Intel Xeon).", "r²SCAN+rVV10 single point of a clean slab, with the search for lower states, in the DFT code (80 atoms): 426 s on 16 vCPUs (AMD EPYC).", "r²SCAN+rVV10 states of a free atom in the DFT code (1 atoms): 108 s on 8 vCPUs (AMD EPYC).", "r²SCAN+rVV10 single points for the adatom's vibrations in the DFT code, 2 runs (81 atoms): 236 to 266 s each on 16 vCPUs (AMD EPYC).", "rev-vdW-DF2 relaxation of a clean slab, 2 runs (80 atoms): 35 to 281 s each on 16 vCPUs (AMD EPYC).", "rev-vdW-DF2 single point of a clean slab, with the search for lower states, in the DFT code (80 atoms): 289 s on 16 vCPUs (AMD EPYC).", "rev-vdW-DF2 states of a free atom in the DFT code (1 atoms): 38 s on 8 vCPUs (AMD EPYC).", "rev-vdW-DF2 points that settle a minimum, and its search for lower states, in the DFT code, 2 runs (81 atoms): 562 to 1,495 s each on 16 vCPUs (AMD EPYC, Intel Xeon).", "rev-vdW-DF2 points that settle a saddle, and its search for lower states, in the DFT code (81 atoms): 480 s on 16 vCPUs (AMD EPYC).", "RPBE relaxation of a clean slab, 2 runs (80 atoms): 30 to 266 s each on 16 vCPUs (AMD EPYC).", "RPBE single point of a clean slab, with the search for lower states, in the DFT code (80 atoms): 233 s on 16 vCPUs (AMD EPYC).", "RPBE states of a free atom in the DFT code (1 atoms): 17 s on 8 vCPUs (AMD EPYC).", "RPBE points that settle a minimum, and its search for lower states, in the DFT code, 2 runs (81 atoms): 401 to 466 s each on 16 vCPUs (Intel Xeon).", "RPBE points that settle a saddle, and its search for lower states, in the DFT code (81 atoms): 1,251 s on 16 vCPUs (Intel Xeon)."]}